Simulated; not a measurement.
{"formula": "Tl2AgRhF6", "space_group": "Fm-3m", "property": "relaxed structure and formation energy", "method": {"name": "r²SCAN", "program": "our DFT code", "known_error": "On oxides and halides in our tests, it missed measured formation enthalpies by 0.07 eV per atom and volumes by 1% on average. Its competing phases and elements may have used any of our builds. Put on one zero, their energies agreed within 0.13 meV per atom in nine of ten, but about one magnetic run in fifty ended in another state."}, "notes": ["A learned potential took the relaxation's first steps, and DFT finished it. No distortion of lower symmetry was looked for, except any that an order of spins or orbitals brings, so the crystal may be unstable against one.", "The values with spin–orbit coupling rest on a further run, with no atom moved. All the others leave it out. In our tests on six compounds, our DFT code and VASP differed by 0.01 eV per atom on average in the coupling's effect on the formation energy.", "The hull is built from a list of measured and predicted phases of these elements, in the same method. Most of those were relaxed by a learned potential and then loosely by DFT, which in a few left the potential's cell as it was.", "In our tests the cohesive energies of 22 transition metals missed by 0.4 eV per atom on average, and a compound carries its elements' errors in proportion.", "Without spin–orbit coupling, which lowers free atoms of Tl, Pb, Bi and Po, the cohesive energy is too high.", "The formation energy is relative to hcp Tl, fcc Ag, fcc Rh and F₂ molecules.", "r²SCAN puts Cu's and Ag's filled d levels too high, so such a compound's gap is typically 1 to 2 eV too narrow, and can close.", "With spin–orbit coupling a gap in r²SCAN is usually too narrow, so it needn't be nearer the real one than the gap without."], "structure": {"cell": {"a": 8.672}, "sites": [["Tl", "8c", 0.25, 0.25, 0.25], ["Ag", "4a", 0, 0, 0], ["Rh", "4b", 0.5, 0.5, 0.5], ["F", "24e", 0.2704, 0, 0]], "relaxed_in": "r²SCAN", "before_relaxation": {"source": "a calculated one from the Alexandria database", "space_group": "Fm-3m", "cell": {"a": 8.835}, "sites": [["Tl", "8c", 0.25, 0.25, 0.25], ["Ag", "4a", 0, 0, 0], ["Rh", "4b", 0.5, 0.5, 0.5], ["F", "24e", 0.2704, 0, 0]]}}, "values": {"formation_energy_eV_per_atom": -1.8, "energy_above_hull_meV_per_atom": 0, "cohesive_energy_eV_per_atom": 3.57, "band_gap_eV": 1.62, "gap_is_direct": true, "least_direct_gap_eV": 1.62, "density_g_per_cm3": 7.47, "volume_Å3_per_atom": 16.31, "magnetic_order": "none", "formation_energy_with_spin_orbit_eV_per_atom": -1.76, "band_gap_with_spin_orbit_eV": 1.5, "least_direct_gap_with_spin_orbit_eV": 1.5, "dimensions_of_bonding": 3, "is_polar": false, "nearest_neighbours_Å": {"Rh–F": 1.99, "Ag–F": 2.35, "Tl–F": 3.07}, "neighbours": {"Tl": "12 F at 3.07 Å [TlF₁₂ cuboctahedron]", "Ag": "6 F at 2.35 Å [AgF₆ octahedron]", "Rh": "6 F at 1.99 Å [RhF₆ octahedron]", "F": "1 Rh at 1.99 Å, 1 Ag at 2.35 Å (Rh–F–Ag 180°) and 4 Tl at 3.07 Å"}, "shortest_distances_of_other_pairs_Å": {"Tl–Ag": 3.76, "Tl–Rh": 3.76}, "lowest_mixture_of_other_formulas": [{"formula": "Tl3RhF6", "space_group": "C2/m", "share_of_atoms": 0.667, "formation_energy_eV_per_atom": -1.935, "structure_is_by_analogy": true}, {"formula": "Ag3RhF6", "space_group": "P2_1/c", "share_of_atoms": 0.333, "formation_energy_eV_per_atom": -1.463, "structure_is_by_analogy": true}], "energy_above_that_mixture_meV_per_atom": -22}, "notes_on_the_results": {"notes": ["Through its 12 F, Tl shares faces with 6 Tl, 4 Ag and 4 Rh, and corners with 12 Tl. Through its 6 F, Ag shares faces with 8 Tl, and corners with 6 Rh. Through its 6 F, Rh shares faces with 8 Tl, and corners with 6 Ag.", "Another structure of this formula, one from OQMD in space group C2/m, lies 2 meV per atom below the crystal, which counts as a tie, and has nearly the same volume.", "No moments survive from a start with parallel spins.", "The band gap is direct, at X."]}, "run_times": {"relaxation_and_ground_state": ["The learned potential PET-MAD, first guess at the structure, which DFT may not use (10 atoms): 15 s on 4 vCPUs (Intel Xeon).", "Our DFT code, r²SCAN single point, 2 runs (10 atoms, 4×4×4 k-mesh): 5 s and 9 s (spin-polarised) on 4 vCPUs (Intel Xeon).", "Our DFT code, r²SCAN relaxation, 2 runs (10 atoms): 11 s (6×6×6 k-mesh, 2 steps) and 13 s (4×4×4 k-mesh, 5 steps) on 4 vCPUs (Intel Xeon).", "Our DFT code, r²SCAN single point with band energies, 3 runs (10 atoms, 4×4×4 k-mesh): from 8 s (bands at 11 k-points) to 10 s (bands at 32 k-points) on 4 vCPUs (Intel Xeon), summing to 26 s.", "Our DFT code, r²SCAN+SOC single point with band energies (10 atoms, 4×4×4 k-mesh, bands at 6 k-points): 13 s on 4 vCPUs (Intel Xeon).", "Our DFT code, r²SCAN+SOC single point with band energies (10 atoms, 4×4×4 k-mesh, with a search for the band edges over many further k-points): 3 s on 16 vCPUs (AMD EPYC).", "Together these used 6.9 vCPU-minutes."]}}